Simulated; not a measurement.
{"formula": "Mg2ZnS3", "space_group": "Cc", "property": "point defect", "of": {"defect": "interstitial Mg"}, "method": {"name": "r²SCAN supercell at one k-point, searched from several starting structures in PBEsol, corrected for its size, and set against HSE06's band edges", "program": "VASP 6.6.1, with our DFT code for the band edges and the permittivity, and pydefect 0.10.1 for the correction"}, "notes": ["Charges from +2 to 0 were calculated, in a supercell of 48 atoms whose images lie 10.4 Å apart. There, at one mean-value k-point, away from Γ, VASP relaxed eight defect structures with PBEsol, and then, with r²SCAN, the best at each charge that the defect held. A relaxation stops, often at its first step in the second functional, once it is predicted to gain under 4 meV more in the first or 8 meV in the second, and that gain is counted. One that runs out of steps may have up to 50 meV left. The size correction (after Kumagai and Oba) uses a static permittivity of 7.0.", "The remaining notes are on the crystal's structure and ground state.", "The gap in r²SCAN is typically 20 to 30% too narrow, by our tests."], "caution": "Some of these results are doubtful; see the notes after them.", "values": {"host_band_gap_eV": 4.1, "stable_charges": [2, 0], "further_charges_may_be_stable": true, "transition_levels": [{"charges": "+2/0", "above_valence_band_eV": 2.92, "below_conduction_band_eV": 1.18}], "formation_energy_with_fermi_level_at_valence_band_top_eV": {"+2": -2.4, "+1": 0.69, "0": 3.44}, "formation_energy_with_fermi_level_in_mid_gap_eV": 1.7, "growth_for_these_energies": {"favours_the_defect": "most", "chemical_potentials_from_elements_at_0_K_eV": {"Mg": -1.39}, "in_equilibrium_with": ["the phases into which the crystal would decompose, in its place", "elemental Zn", "solid MgS from the Materials Project", "solid ZnS from the Materials Project"]}, "opposite_growth": {"chemical_potentials_from_elements_at_0_K_eV": {"Mg": -3.35}, "in_equilibrium_with": ["the phases into which the crystal would decompose, in its place", "elemental S", "solid MgS from the Materials Project"], "adds_to_formation_energy_eV": 1.96}, "capture_of_a_carrier": {"charge_before": 0, "captures": "hole", "zero_phonon_line_eV": 2.75, "relaxation_energy_eV": 0.67, "mean_phonon_energy_meV": 37, "huang_rhys_factor": 18.2, "classical_barrier_to_nonradiative_capture_eV": 1.6, "emission_peak_if_radiative_eV": 2.07, "emission_width_at_300_K_eV": 0.47}}, "structure": {"cell": {"a": 6.821, "b": 11.833, "c": 6.811, "beta": 109.32}, "sites": [["Mg", "4a", 0, 0.0836, 0], ["Mg", "4a", 0.001, 0.2529, 0.5003], ["Zn", "4a", 0.0017, 0.4187, 0.0016], ["S", "4a", 0.3662, 0.4156, 0.1202], ["S", "4a", 0.3795, 0.2439, 0.6211], ["S", "4a", 0.3816, 0.0777, 0.1346]], "relaxed_in": "r²SCAN", "starting_structure": "a calculated one from the Alexandria database"}, "ground_state": {"method": "r²SCAN", "program": "our DFT code", "energy_above_hull_meV_per_atom": 31, "magnetic_order": "none"}, "notes_on_the_results": {"notes": ["Aligned by the mean electrostatic potential, HSE06's valence-band top lies 0.46 eV below r²SCAN's, and its conduction-band bottom 0.05 eV above r²SCAN's, whose gap is 3.59 eV with the supercell's settings. Unless it is said below, a deep level stays put while those edges move, so its depth changes by that edge's shift.", "The level (+2/0) takes more than one electron at once (negative U), and there the charge +1 lies 0.17 eV higher.", "At a charge of +2, it has 4 S at 2.36 Å. At a charge of 0, it has 4 S at 2.43 to 2.57 Å and 1 Zn at 2.56 Å, and one Zn atom has moved 2.5 Å away from it.", "These energies put the crystal 31 meV per atom above its competing phases of other formulas, so it is taken as level with them, which narrows the chemical potentials' range or fixes them. From its element at 0 K, whatever else that would form, it costs 1.39 eV less.", "At a charge of 0 the defect can capture a hole from the valence-band top, which frees 2.75 eV. The atoms then move, by 2.7 amu^½ Å in mass-weighted distance, and give 0.67 eV to phonons, so the emission peaks at 2.07 eV. Of that relaxation, 0.16 eV is the correction for the cell's size, mostly for the ions' polarisation beyond it. The motion and its forces are only those within the cell. By the forces that set off that motion, the phonons' mean energy is 37 meV, and so the Huang–Rhys factor is 18. That makes the band 0.37 eV wide at half its height in the cold, and 0.47 eV at 300 K. The two states' parabolas cross 1.6 eV up, which is the classical barrier to capture without light. Any error in HSE06's gap passes into these energies. This capture is at the level (+1/0), 2.75 eV above the valence-band top and 1.35 eV below the conduction-band bottom. That isn't among the levels above, since the state at a charge of +1 misses being stable by 0.17 eV where it comes nearest. In that state, with one unpaired electron and 53% of the atoms' spin on one Zn, it has 4 S at 2.37 to 2.55 Å and 1 Zn at 2.69 Å, and one Zn atom has moved 2.5 Å away from it. Stiff modes rule the phonons' mean energy, so the Huang–Rhys factor is a lower bound. In our tests in GaN, this method's emission peaks were 0.15 to 0.9 eV too low.", "No run was made at a negative charge, since the search stops where PBEsol shows no level of the defect's own for more electrons, so such a state isn't ruled out.", "With the Fermi level less than 1.20 eV above the valence-band top its energy is below zero, so it would form until it had pushed the Fermi level back.", "Only its likeliest places were calculated, so a lower one may have been missed. At a charge of 0 it has pushed one Zn so far that it may have taken that atom's site, and left that atom as the interstitial. The two may then cost less apart. Only the nearest neighbours are listed, so longer bonds may be left out. HSE06 often makes so wide a gap too narrow, by a few tenths of an eV or, in the widest, by over 2 eV, so levels may lie further from one edge or both than is given, and one just inside the true gap may be missed. The edges' error also passes into the formation energies of charged states, and of those with a shallow or localised carrier."], "on_the_method": {"known_error": "This sort of defect wasn't checked systematically, but donors' levels deeper than 0.1 eV were 0.4 eV from measured ones on average, and anion vacancies' 0.6 eV; formation energies were 0.5 eV off for Schottky and Frenkel pairs, nearly all in halides, and a like calculation of neutral oxygen vacancies was 0.8 eV off."}}, "run_times": {"this_property": ["Our DFT code, r²SCAN single point (12 atoms, 36 k-points): 10 s on 4 vCPUs (Intel Xeon Platinum 8488C).", "Our DFT code, HSE06 single point with band energies (12 atoms, 3×3×3 k-mesh, bands at 2 k-points): 57 s on 16 vCPUs (AMD EPYC).", "Our DFT code, r²SCAN single point with band energies (12 atoms, 80 k-points, bands at 4 k-points): 16 s on 4 vCPUs (Intel Xeon 6975P-C).", "Our DFT code, r²SCAN DFPT Γ-point phonons, permittivity and Born charges with their ground state (12 atoms, 36 k-points, further k-points of its own for the field's response): 44 s on 16 vCPUs (AMD EPYC).", "pydefect, finite-size charge corrections, 9 runs: 2 to 6 s each on 4 vCPUs, summing to 28 s.", "Its runs, timed or not, include those on the perfect crystal, and any on an element, but not those behind its hull of competing phases."]}}